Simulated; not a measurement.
{"formula": "CeRhSi2", "space_group": "Cmcm", "property": "plasma frequency and Fermi velocity", "method": {"name": "r²SCAN", "program": "The DFT code and BoltzTraP2 26.3.1", "known_error": "In our tests on 28 metals, its plasma frequencies missed the measured ones by 13% in the median and were mostly too high, most of all in the magnets Fe and FeSn, at 1.7 and 2.6 times the measured."}, "notes": ["BoltzTraP2 interpolated the bands from 4163 irreducible k-points. The sums over the Fermi surface are at 300 K, without spin–orbit coupling. The plasma frequency is Drude's, unscreened. All electrons are taken to have one mean free path λ, which isn't calculated. Correlations that make electrons heavier are left out.", "These are the figures of the magnetic order that is given, and can change much with that order.", "Where Ce's 4f states lie at the Fermi level, their correlation can make the real velocity and plasma frequency far lower.", "The remaining notes are on the crystal's structure and ground state.", "r²SCAN leaves the 4f electron of trivalent Ce at the Fermi level, which can make an insulator a metal. A partly filled 4f shell has several states in r²SCAN, and a calculation can end in one that is up to 0.1 eV per atom above the lowest.", "r²SCAN can give a metal moments that are too large, or that the real one lacks, and can choose the wrong order."], "caution": "The crystal's structure or ground state is in some doubt; see the notes after the results.", "structure": {"cell": {"a": 4.236, "b": 16.81, "c": 4.162}, "sites": [["Ce", "4c", 0, 0.1061, 0.25], ["Rh", "4c", 0, 0.3209, 0.25], ["Si", "4c", 0, 0.4615, 0.25], ["Si", "4c", 0, 0.7506, 0.25]], "relaxed_in": "r²SCAN", "starting_structure": "a calculated one from the Materials Project"}, "values": {"plasma_frequency_eV": 2.82, "rms_fermi_velocity_1e5_m_per_s": 2.56, "resistivity_times_mean_free_path_1e-16_ohm_m2": 19.0, "lowest_plasma_frequency_eV": 1.58, "highest_plasma_frequency_eV": 3.4, "resistivity_times_mean_free_path_along_best_axis_1e-16_ohm_m2": 13.9, "resistivity_times_mean_free_path_along_worst_axis_1e-16_ohm_m2": 42.3}, "ground_state": {"method": "r²SCAN", "program": "dft", "energy_above_hull_meV_per_atom": 14, "magnetic_order": "antiferromagnetic"}, "notes_on_the_results": {"notes": ["The plasma frequency is 3.40 eV along a, 3.14 along c and 1.58 along b, with a root mean square of 2.82. On their own k-mesh, these sums have 0.86 states per eV and atom at the Fermi level.", "The resistivity times λ is 13.9 × 10⁻¹⁶ Ω m² along a, 16.0 along c and 42.3 along b, with a harmonic mean of 19.0.", "The remaining notes are on the crystal's structure and ground state.", "Learned potentials relaxed some other structures of this formula and put them higher, and DFT didn't calculate them, so one may still be lower.", "In its magnetic order, a distortion strains the crystal by up to 0.2%, which is averaged out in the structure that is given."]}, "run_times": {"this_property": ["r²SCAN single point with band energies, 19 runs (16 atoms, 288 k-points, spin-polarised): from 1.9 min (bands at 80 k-points) to 3.3 min (bands at 288 k-points) on 16 vCPUs (AMD EPYC), summing to 52 min.", "BoltzTraP2, band interpolation and Boltzmann transport, 4 runs (16 atoms, 26 bands): from 6 s (80 irreducible k-points) to 16 s (1,497 irreducible k-points) on 4 vCPUs (AMD EPYC), summing to 37 s.", "BoltzTraP2, band interpolation and Boltzmann transport (16 atoms, 26 bands, 4,163 irreducible k-points): 52 s on 32 vCPUs (Intel Xeon).", "Together these used 14 vCPU-hours."]}}